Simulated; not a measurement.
{"material": "AgMg(110) on NbC(001) (rock salt structure)", "family": "metal films on conducting carbides and nitrides", "design": {"metal": "AgMg(110)", "substrate": "NbC(001)"}, "interface": "AgMg(110) on NbC(001) (rock salt structure)", "metal_structure": "caesium chloride", "model": "A clean film on a clean face, at 0 K. It is strained to a common cell with at least six of its atoms to a layer, and never to a smaller one or a multiple of that, even where the two lattices match, so it usually meets the face at many different sites. The work of adhesion is the work to part them, or twice the metal's surface energy if that is less. The contact angle follows from it by the Young–Dupré equation.", "method": "r²SCAN+rVV10 with PAW at 450 eV, in the DFT code. The learned potential PET-MAD searched for the face's reconstruction and the film's placing, and DFT relaxed the lowest that it found, with the ceramic's lower half held and the film's outer layers rigid. There is no dipole correction. Each material's crystal and surface energy, and an insulator's band edges, were calculated once beforehand, and aren't among this design's timed runs.", "check_against_measurements": {"summary": "The work of adhesion was compared with published wetting, mostly read at second hand (Samsonov 1980, Xiao 1996, Nicholas 1998, Frage 2002, and others). Nearly all is of liquid drops, whose works were divided by 0.78, the median ratio of the liquids' measured tensions to the calculated surface energies. Only six pairs on these crystals were scored, too few for a verdict. Changes between Ag, Cu, Co and Ni on TiN were 0.89 J/m² off, against 1.68 for predicting none. The one change of substrate was 2.7 J/m² off, against a single doubtful angle for Co on ZrN, so the least change is supported only for a change of metal. On TiN and TiC, Ag, Cu, Co and Sn came out 0.5 to 1.2 J/m² too high. Pairs that reacted in the laboratory or were disputed were left out, though some are allowed here, such as Co on TiC. The angle was not scored, and the height is unchecked. Those six are all on the rock salt structure. Two that were found later, Cu on Mo₂C and Ag on Ti₂SnC, were missed by 0.1 and 0.2 J/m². The second was calculated to wet fully, so its value is just twice silver's surface energy. The other structures are unchecked, as are films of Sb, Bi and compounds.", "properties": {"work of adhesion": {"bar": "missed, with an error in a change of 1.30 J/m² where at most 0.45 was allowed, on 4 independent changes where 8 were needed", "least_change_taken_as_resolved": "1.5 J/m²"}}}, "warnings": ["The film is perfectly ordered, and none of its elements is let gather at a face. Its contact angle is only formal."], "work_of_adhesion_J_per_m2": 1.59, "work_to_part_J_per_m2": 1.59, "work_to_part_before_sides_relax_J_per_m2": 1.87, "work_to_part_by_PET_MAD_J_per_m2": 1.26, "given_back_as_sides_relax_J_per_m2": {"film": 0.21, "ceramic": 0.06}, "contact_angle_degrees": 63, "metal_surface_energy_J_per_m2": 1.09, "ceramic_surface_energy_mean_of_both_faces_J_per_m2": 1.97, "first_layer_above_highest_ceramic_atom_angstrom": 2.48, "first_layer_to_nearest_ceramic_atom": {"Ag–Nb": {"least_angstrom": 3.03, "mean_angstrom": 3.09, "film_atoms": 4, "film_atoms_near_the_least": 4, "near_means_within_angstrom": 0.35}, "Ag–C": {"least_angstrom": 2.35, "mean_angstrom": 2.82, "film_atoms": 4, "film_atoms_near_the_least": 2, "near_means_within_angstrom": 0.35}, "Mg–Nb": {"least_angstrom": 2.91, "mean_angstrom": 3.04, "film_atoms": 4, "film_atoms_near_the_least": 3, "near_means_within_angstrom": 0.35}, "Mg–C": {"least_angstrom": 2.27, "mean_angstrom": 2.68, "film_atoms": 4, "film_atoms_near_the_least": 3, "near_means_within_angstrom": 0.35}}, "in_the_top_angstrom_of_a_cell_of_the_bare_face": "1 C and 1 Nb", "area_angstrom2": 60.1, "film_principal_strains": [0.021, -0.0374], "angle_as_laid_between_film_shortest_in_plane_bond_and_face_shortest_repeat_degrees": 8.1, "k_mesh": [6, 2, 1], "crystals": ["AgMg is indexed in Pm-3m, with a = 3.288 Å, as DFT relaxed it. It started from the Crystallography Open Database's entry 1509456, which PET-MAD relaxed first."], "structure_relaxed_by_PET_MAD": {"cell_angstrom": [[3.165, 3.165, 0.0], [-9.494, 9.494, 0.0], [0.0, 0.0, 27.312]], "elements": ["Nb", "Nb", "Nb", "Nb", "Nb", "Nb", "C", "C", "C", "C", "C", "C", "Nb", "Nb", "Nb", "Nb", "Nb", "Nb", "C", "C", "C", "C", "C", "C", "Nb", "Nb", "Nb", "Nb", "Nb", "Nb", "C", "C", "C", "C", "C", "C", "Nb", "Nb", "Nb", "Nb", "Nb", "Nb", "C", "C", "C", "C", "C", "C", "Mg", "Mg", "Mg", "Mg", "Ag", "Ag", "Ag", "Ag", "Mg", "Mg", "Mg", "Mg", "Ag", "Ag", "Ag", "Ag", "Mg", "Mg", "Mg", "Mg", "Ag", "Ag", "Ag", "Ag", "Mg", "Mg", "Mg", "Mg", "Ag", "Ag", "Ag", "Ag"], "positions_angstrom": [[-4.747, 7.911, 5.676], [-4.747, 11.076, 5.676], [-1.583, 4.746, 5.676], [-1.583, 7.911, 5.676], [1.582, 1.582, 5.676], [1.582, 4.746, 5.676], [-6.33, 9.492, 5.5], [-6.33, 12.657, 5.5], [-3.165, 6.328, 5.5], [-3.165, 9.492, 5.5], [-0.001, 3.163, 5.5], [-0.001, 6.328, 5.5], [-6.329, 6.329, 7.774], [-6.329, 9.494, 7.774], [-3.164, 3.164, 7.774], [-3.164, 6.329, 7.774], [0.0, 0.0, 7.774], [-0.0, 3.164, 7.774], [-4.747, 7.911, 7.774], [-7.911, 7.911, 7.774], [-1.582, 4.747, 7.774], [-4.747, 4.747, 7.774], [1.582, 1.582, 7.774], [-1.582, 1.582, 7.774], [-4.764, 7.93, 9.965], [-7.901, 7.907, 10.01], [-1.568, 4.735, 9.961], [-4.739, 4.746, 9.976], [1.588, 1.581, 9.975], [-1.587, 1.592, 9.999], [-6.33, 9.497, 10.06], [0.002, 0.0, 10.031], [-3.163, 6.331, 10.028], [-6.324, 6.324, 10.014], [0.006, 3.16, 10.05], [-3.164, 3.165, 10.015], [-6.306, 6.309, 12.104], [-6.339, 9.507, 12.202], [-3.179, 3.183, 12.107], [-3.162, 6.33, 12.129], [-9.497, 9.5, 12.119], [0.01, 3.159, 12.18], [-4.736, 7.902, 12.311], [-4.734, 11.064, 12.38], [-1.586, 4.753, 12.305], [-1.579, 7.909, 12.297], [-7.913, 11.08, 12.338], [1.57, 4.761, 12.352], [-4.178, 10.516, 14.612], [-6.261, 12.598, 15.196], [-8.384, 14.718, 14.592], [-11.048, 17.382, 14.528], [-6.731, 9.904, 15.228], [-8.948, 12.119, 15.149], [-11.225, 14.395, 14.62], [-14.019, 17.193, 14.635], [-5.406, 8.585, 17.202], [-7.859, 11.04, 17.385], [-10.284, 13.462, 17.158], [-12.597, 15.773, 16.958], [-5.004, 11.348, 17.252], [-7.537, 13.88, 17.225], [-9.829, 16.17, 16.762], [-12.206, 18.547, 16.803], [-3.892, 10.237, 19.487], [-6.265, 12.61, 19.487], [-8.638, 14.983, 19.487], [-11.012, 17.357, 19.487], [-6.66, 9.841, 19.487], [-9.034, 12.214, 19.487], [-11.407, 14.588, 19.487], [-13.781, 16.961, 19.487], [-5.474, 8.654, 21.812], [-7.847, 11.028, 21.812], [-10.221, 13.401, 21.812], [-12.594, 15.775, 21.812], [-5.078, 11.423, 21.812], [-7.452, 13.797, 21.812], [-9.825, 16.17, 21.812], [-12.198, 18.544, 21.812]]}, "structure_relaxed_by_DFT": {"cell_angstrom": [[3.165, 3.165, 0.0], [-9.494, 9.494, 0.0], [0.0, 0.0, 27.312]], "elements": ["Nb", "Nb", "Nb", "Nb", "Nb", "Nb", "C", "C", "C", "C", "C", "C", "Nb", "Nb", "Nb", "Nb", "Nb", "Nb", "C", "C", "C", "C", "C", "C", "Nb", "Nb", "Nb", "Nb", "Nb", "Nb", "C", "C", "C", "C", "C", "C", "Nb", "Nb", "Nb", "Nb", "Nb", "Nb", "C", "C", "C", "C", "C", "C", "Mg", "Mg", "Mg", "Mg", "Ag", "Ag", "Ag", "Ag", "Mg", "Mg", "Mg", "Mg", "Ag", "Ag", "Ag", "Ag", "Mg", "Mg", "Mg", "Mg", "Ag", "Ag", "Ag", "Ag", "Mg", "Mg", "Mg", "Mg", "Ag", "Ag", "Ag", "Ag"], "positions_angstrom": [[-4.747, 7.911, 5.676], [-4.747, 11.076, 5.676], [-1.583, 4.746, 5.676], [-1.583, 7.911, 5.676], [1.582, 1.582, 5.676], [1.582, 4.746, 5.676], [-6.33, 9.492, 5.5], [-6.33, 12.657, 5.5], [-3.165, 6.328, 5.5], [-3.165, 9.492, 5.5], [-0.001, 3.163, 5.5], [-0.001, 6.328, 5.5], [-6.329, 6.329, 7.774], [-6.329, 9.494, 7.774], [-3.164, 3.164, 7.774], [-3.164, 6.329, 7.774], [0.0, 0.0, 7.774], [0.0, 3.164, 7.774], [-4.747, 7.911, 7.774], [-7.911, 7.911, 7.774], [-1.582, 4.747, 7.774], [-4.747, 4.747, 7.774], [1.582, 1.582, 7.774], [-1.582, 1.582, 7.774], [-4.759, 7.923, 9.958], [-7.904, 7.903, 9.98], [-1.574, 4.735, 9.956], [-4.742, 4.742, 9.963], [1.585, 1.578, 9.962], [-1.591, 1.592, 9.981], [-6.332, 9.495, 10.053], [-0.001, -0.0, 10.053], [-3.165, 6.33, 10.03], [-6.325, 6.325, 10.024], [0.005, 3.16, 10.05], [-3.166, 3.164, 10.025], [-6.313, 6.312, 12.118], [-6.33, 9.494, 12.178], [-3.178, 3.177, 12.121], [-3.162, 6.326, 12.129], [-9.494, 9.493, 12.137], [0.002, 3.162, 12.173], [-4.738, 7.902, 12.234], [-4.733, 11.061, 12.313], [-1.589, 4.753, 12.235], [-1.58, 7.909, 12.261], [-7.911, 11.074, 12.243], [1.571, 4.758, 12.305], [-4.198, 10.53, 14.625], [-6.298, 12.631, 15.171], [-8.408, 14.74, 14.605], [-11.068, 17.399, 14.527], [-6.767, 9.935, 15.146], [-8.993, 12.161, 15.121], [-11.239, 14.406, 14.572], [-14.044, 17.211, 14.573], [-5.441, 8.61, 17.15], [-7.887, 11.056, 17.333], [-10.323, 13.492, 17.138], [-12.629, 15.797, 16.903], [-5.037, 11.371, 17.224], [-7.568, 13.902, 17.216], [-9.867, 16.2, 16.809], [-12.225, 18.558, 16.852], [-3.926, 10.261, 19.447], [-6.3, 12.634, 19.447], [-8.673, 15.007, 19.447], [-11.046, 17.381, 19.447], [-6.695, 9.865, 19.447], [-9.069, 12.238, 19.447], [-11.442, 14.612, 19.447], [-13.815, 16.985, 19.447], [-5.508, 8.678, 21.772], [-7.882, 11.052, 21.772], [-10.255, 13.425, 21.772], [-12.629, 15.799, 21.772], [-5.113, 11.447, 21.772], [-7.486, 13.821, 21.772], [-9.86, 16.194, 21.772], [-12.233, 18.568, 21.772]]}, "run_times": ["search of a film's placings with PET-MAD (80 atoms): 44 s on 16 vCPUs (AMD EPYC).", "r²SCAN+rVV10 relaxation of a slab, 5 runs (32 to 80 atoms): 18 to 515 s each on 16 vCPUs (AMD EPYC)."]}